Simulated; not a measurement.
{"molecule": "RuF", "what": "The cross section and rate for the ionisation of ruthenium monofluoride by electrons, with its polarisability, in the gas", "formula": "FRu", "about": "Each species is calculated as one molecule in vacuum, in its lowest form found. Molecules are chosen to fill series, and some have never been made.", "series": ["The ions of MF, in the gas", "The ions of RuX, in the gas", "The ions of RuOₙF, in the gas", "The ions of RuHₙF, in the gas", "The ions of RuFₙ, in the gas", "The ions of RuFClₙ, in the gas", "The ions of RuF(CO)ₙ, in the gas"], "method": {"structure": "The lowest form found of the neutral, a quartet, from starts that the learned potential OrbMol-v2 proposed. It was relaxed in ωB97X-D3(BJ), in PySCF.", "cross_section": "The binary-encounter-Bethe (BEB) model of Kim and Rudd (Phys. Rev. A 50, 3954), a formula with no fitted constant, on the binding and kinetic energies of Hartree–Fock orbitals from PySCF 2.15.1. Those are in def2-TZVP. The level with the largest share (100%) of the orbital that ωB97X-D3(BJ)'s ion lacks is moved to ωB97M-V's vertical ionisation energy, as is any that lies above that, and the others keep Hartree–Fock's energies, which are often too deep. The rates depend strongly on those levels, so they're rougher than the peak. It's the total over all the ions that a collision gives, but leaves out excitation followed by autoionisation. Orbitals of like energies are listed together. Atoms beyond Ne have that basis uncontracted, and SBKJC core potentials, after Huo and Kim (Chem. Phys. Lett. 319, 576). Ionisation from those cores is left out.", "on_G₀W₀'s_levels": "The same sum, on ωB97X-D3(BJ)'s orbitals in that basis, with their binding energies from PySCF's G₀W₀ (density-fitted, by analytic continuation), and with no level moved. Each estimates a band of the photoelectron spectrum, without spin–orbit coupling, though beyond about 20 eV a real band often breaks up into satellites. Levels that DFT puts deeper than 40 eV only keep DFT's energies, and are marked so. A level's make-up is Löwdin's, in the free atoms' orbitals. Each spin has levels of its own, which only roughly stand for the ion's multiplets.", "dipole_and_polarisability": "ωB97M-V without its VV10 term, in PySCF, with all electrons in x2c-TZVPPall and diffuse functions. The polarisability is the electronic part alone, from the dipole in small static fields."}, "checks_against_measurements": ["On 1 measured peak cross section of a transition metal's compound, BEB on Hartree–Fock's levels is off by 0.30 Å² (2.0%), but that is too few to judge. BEB on G₀W₀'s levels is off by 9.7%.", "The rates, and the cross sections away from the peak, aren't checked.", "On 23 measured first photoelectron bands of transition metals' compounds (mostly closed shells), G₀W₀ is off by a mean of 0.25 eV (2.6%) and at most 0.7 eV, which passes the limit of 5% that was set beforehand. Their deeper levels aren't checked.", "On 16 measured polarisabilities (of hydrides, halides, three metallocenes and OsO4), ωB97M-V is off by a mean of 0.31 Å³ (3.6%), which passes the limit of 6% that was set beforehand, as do its trends. It had no case like this one, so this counts as unchecked."], "vertical_ionisation_energy_eV": {"ωB97M-V": 8.41, "PBE0-D3(BJ)": 8.33, "r²SCAN-D4": 8.27, "B2GP-PLYP-D3(BJ)": 8.31, "CCSD(T)": 8.23}, "Hartree–Fock_orbitals_[binding_eV,kinetic_eV,electrons]": [[9.1, 68.8, 2, "moved to the ionisation energy"], [9.9, 69.7, 1], [10.7, 75.0, 2], [11.9, 70.3, 2], [13.7, 76.7, 2], [14.1, 80.0, 1], [14.5, 73.5, 2], [15.4, 76.7, 1], [38.1, 105.7, 2], [55.8, 60.1, 3], [61.7, 59.5, 3], [83.6, 37.1, 1], [88.4, 36.7, 1], [711.0, 1013.4, 2]], "BEB_cross_section_Å²": {"10 eV": 0.189, "12 eV": 0.589, "15 eV": 1.44, "20 eV": 2.94, "30 eV": 4.88, "50 eV": 6.5, "70 eV": 6.99, "100 eV": 7.05, "200 eV": 6.01, "500 eV": 3.77, "1000 eV": 2.35}, "its_peak": {"eV": 87, "Å²": 7.08}, "BEB_rate_coefficient_for_Maxwellian_electrons_m³_per_s": {"kT = 2 eV": {"value": 3.1e-16, "with_the_methods'_highest_and_lowest_ionisation_energies": [3.1e-16, 3.3e-16]}, "kT = 3 eV": {"value": 2e-15, "with_the_methods'_highest_and_lowest_ionisation_energies": [2e-15, 2.1e-15]}, "kT = 5 eV": {"value": 1.1e-14, "with_the_methods'_highest_and_lowest_ionisation_energies": [1.1e-14, 1.2e-14]}, "kT = 10 eV": {"value": 5.2e-14, "with_the_methods'_highest_and_lowest_ionisation_energies": [5.2e-14, 5.3e-14]}}, "on_G₀W₀'s_levels": {"G₀W₀_levels_[binding_eV,kinetic_eV,electrons,make-up]": [[7.9, 67.3, 2, "93% Ru 4d"], [8.8, 65.8, 1, "64% Ru 4d, 21% F 2p"], [9.3, 73.4, 2, "83% Ru 4d"], [10.0, 69.7, 2, "92% Ru 4d"], [12.3, 77.3, 2, "89% F 2p"], [12.9, 76.9, 3, "79% F 2p, 20% Ru 4d"], [13.8, 79.2, 1, "72% F 2p, 25% Ru 4d"], [33.1, 107.3, 2, "95% F 2s"], [50.8, 60.3, 3, "100% Ru 4p", "DFT's"], [53.3, 60.1, 3, "100% Ru 4p", "DFT's"], [74.4, 37.3, 1, "100% Ru 4s", "DFT's"], [76.6, 37.3, 1, "100% Ru 4s", "DFT's"], [670.6, 1012.9, 2, "100% F 1s", "DFT's"]], "BEB_cross_section_Å²": {"8 eV": 0.00763, "10 eV": 0.405, "12 eV": 1.12, "15 eV": 2.35, "20 eV": 4.13, "30 eV": 6.27, "50 eV": 7.98, "70 eV": 8.47, "100 eV": 8.42, "200 eV": 7.05, "500 eV": 4.36, "1000 eV": 2.7}, "its_peak": {"eV": 82, "Å²": 8.51}, "BEB_rate_coefficient_for_Maxwellian_electrons_m³_per_s": {"kT = 2 eV": 5.6e-16, "kT = 3 eV": 3.3e-15, "kT = 5 eV": 1.7e-14, "kT = 10 eV": 6.9e-14}, "agreement": "Its first level, at 7.94 eV, is 4% below ωB97M-V's vertical ionisation energy without its spin–orbit shift. Its peak is 20% above that on Hartree–Fock's levels, and its rate at kT = 3 eV is 64% above theirs."}, "in_ωB97M-V": {"dipole_moment_D": 4.83, "mean_polarisability_Å³": 4.97}, "atoms_in_ωB97X-D3(BJ)_Å": "Ru 0.000 0.000 0.000; F 0.129 0.553 1.829", "notes_on_the_results": {"doubts": ["The spin–orbit shift, which is only rough for a transition metal's ions, is 0.16 eV for the vertical ionisation energy."]}, "run_times": ["ωB97X-D3(BJ) relaxations of a neutral species, with its vibrations, and its single points in four functionals and with spin–orbit coupling, and its ions at that structure, its Hartree–Fock orbitals and its dipole in small fields, in PySCF (2 atoms): 204 s on 4 vCPUs (AMD EPYC).", "ωB97X-D3(BJ) single points of a neutral and its cation, with the neutral's Hartree–Fock orbitals and G0W0 levels, in PySCF (2 atoms): 33 s on 4 vCPUs (Intel Xeon)."]}